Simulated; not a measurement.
{"formula": "Na3SbS4", "space_group": "P-42_1c", "property": "relaxed structure and ground state", "method": {"name": "RPBE", "program": "dft", "in_general": "The crystal is relaxed with density functional theory in a plane-wave PAW code, using RPBE, a GGA functional, with spin. DFT starts from a learned potential's guess (PET-MAD or PET-OMat) where that lies near the starting structure, and from the starting structure too where the guess goes far. A few collinear magnetic orders are tried wherever a moment survives, and the relaxation keeps the starting symmetry unless such an order lowers it. All this is at 0 K, for perfectly ordered crystals, without zero-point energy, spin–orbit coupling, a Hubbard U or long-range dispersion forces."}, "values": {"volume_Å3_per_atom": 26.09, "density_g_per_cm3": 2.54, "formation_energy_eV_per_atom": -0.744, "band_gap_eV": 2.0, "least_direct_gap_eV": 2.0, "magnetic_order": "none"}, "structure": {"cell": {"a": 7.406, "c": 7.61}, "sites": [["Na", "2a", 0, 0, 0], ["Na", "4d", 0, 0.5, 0.1012], ["Sb", "2b", 0, 0, 0.5], ["S", "8e", 0.1666, 0.2041, 0.3225]], "relaxed_in": "RPBE", "starting_structure": "a measured one from the Crystallography Open Database", "before_relaxation": {"space_group": "P-42_1c", "cell": {"a": 7.165, "c": 7.29}, "sites": [["Na", "2a", 0, 0, 0], ["Na", "4d", 0, 0.5, 0.0601], ["Sb", "2b", 0, 0, 0.5], ["S", "8e", 0.1724, 0.2056, 0.3171]]}}, "measured": ["Measured at an unlisted temperature: a = 7.165 Å and c = 7.290 Å (Gamo et al., ACS Applied Energy Materials, 2021; COD 4518779). The relaxed volume is 11.5% larger. In the measured cell, the relaxed fractional coordinates put every atom within 0.30 Å of its measured place."], "notes_on_the_results": {"notes": ["Relaxed Na₃SbS₄: space group P-42_1c, 16 atoms in the primitive cell, 26.09 Å³ per atom, 2.54 g/cm³", "Neighbours: Na1 has 8 S (4 at 3.14 and 4 at 3.57 Å) [NaS₈ triangular dodecahedron]. Na2 has 6 S (2 at 2.95, 2 at 3.03 and 2 at 3.29 Å). Sb has 4 S at 2.37 Å [SbS₄ tetrahedron]. S has 1 Sb at 2.37 Å and 5 Na at 2.95 to 3.57 Å. The shortest Na–Na distance is 3.78 Å and Na–Sb 3.78 Å.", "Formation energy: −0.744 eV per atom, from bcc Na (space group Im-3m), rhombohedral Sb (space group R-3m) and orthorhombic S₈ (space group Fddd).", "Magnetism: no moments survive from a start with parallel spins.", "Band gap (RPBE): 2.00 eV, direct, at Γ."]}, "run_times": {"this_calculation": ["RPBE single point, 2 runs (16 atoms): 11 s (36 k-points, spin-polarised) and 13 s (5×5×5 k-mesh) on 4 vCPUs (AMD EPYC).", "RPBE relaxation (16 atoms, 36 k-points, 8 steps): 23 s on 4 vCPUs (AMD EPYC).", "RPBE single point with band energies, 2 runs (16 atoms, 3×3×3 k-mesh): 6 s (bands at 3 k-points) and 12 s (bands at 24 k-points) on 4 vCPUs (AMD EPYC).", "Together these used 4.3 vCPU-minutes."]}}